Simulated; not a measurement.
{"formula": "La7Pd3", "space_group": "P6_3mc", "property": "relaxed structure and formation energy", "method": {"name": "r²SCAN", "program": "dft", "known_error": "On alloys and other crystals with few anions or none in our tests, it missed measured formation enthalpies by 0.05 eV per atom and volumes by 1.5% on average. Its competing phases and elements may have used one too. Put on one zero, their energies agreed within 0.13 meV per atom in nine of ten, but about one magnetic run in fifty ended in another state."}, "notes": ["A learned potential took the relaxation's first steps, and DFT finished it. No distortion of lower symmetry was looked for, except any that an order of spins or orbitals brings, so the crystal may be unstable against one.", "The hull is built from a list of measured and predicted phases of these elements, in the same method. Most of those were relaxed by a learned potential and then loosely by DFT, which in a few left the potential's cell as it was.", "In our tests the cohesive energies of 22 transition metals missed by 0.4 eV per atom on average, and a compound carries its elements' errors in proportion.", "The states at the Fermi level are averaged over about 0.1 eV.", "A label such as La1 counts that element's sites, in the structure's order.", "Our list of phases has no other structure of this formula, so none was compared."], "values": {"formation_energy_eV_per_atom": -0.534, "energy_above_hull_meV_per_atom": 0, "cohesive_energy_eV_per_atom": 4.52, "band_gap_eV": 0.0, "states_at_fermi_level_per_eV_per_atom": 1.04, "unenhanced_sommerfeld_coefficient_mJ_per_K2_per_mol_of_atoms": 2.46, "density_g_per_cm3": 6.96, "volume_Å3_per_atom": 30.8, "magnetic_order": "none", "dimensions_of_bonding": 3, "is_polar": true, "nearest_neighbours_Å": {"La–Pd": 2.96}, "neighbours": {"La1": "3 Pd at 3.05 Å and 9 La (3 at 3.65, 3 at 3.97 and 3 at 3.99 Å)", "La2": "4 Pd (2 at 2.99, 1 at 3.22 and 1 at 3.79 Å) and 11 La at 3.83 to 4.01 Å", "La3": "4 Pd (2 at 2.96 and 2 at 3.67 Å, the nearest two 99° apart) and 11 La at 3.57 to 4.14 Å", "Pd": "9 La (6 at 2.96 to 3.22 and 3 at 3.67 to 3.79 Å)"}, "lowest_mixture_of_other_formulas": [{"formula": "La3Pd", "space_group": "Pnma", "share_of_atoms": 0.8, "formation_energy_eV_per_atom": -0.437, "structure_is_by_analogy": true}, {"formula": "LaPd", "space_group": "Cmcm", "share_of_atoms": 0.2, "formation_energy_eV_per_atom": -0.844, "structure_is_from": "the Materials Project"}], "energy_above_that_mixture_meV_per_atom": -16}, "measured": ["The measured Debye temperature is 159 K, from the low-temperature heat capacity, on a polycrystal (Mayoh et al., arXiv:2012.09682, 2020).", "The measured resistivity is 201.1 μΩ cm, of which 48.4 μΩ cm is residual, at 300 K, by electrical transport, on a polycrystal (Mayoh et al., arXiv:2012.09682, 2020).", "The measured superconducting critical temperature is 1.45 K, from the heat capacity's jump, on a polycrystal (Mayoh et al., arXiv:2012.09682, 2020).", "The measured Sommerfeld coefficient is 50.2 mJ/K² per mole of formula units, above 1.45 K, from the normal-state heat capacity, on a polycrystal (Mayoh et al., arXiv:2012.09682, 2020).", "Measured: Sommerfeld coefficient 5.02 mJ/(K² mol of atoms) (above 1.45 K, from the normal-state heat capacity, on a polycrystal)."], "structure": {"cell": {"a": 10.355, "c": 6.633}, "sites": [["La", "2b", "1/3", "2/3", 0], ["La", "6c", 0.1253, 0.8747, 0.215], ["La", "6c", 0.4634, 0.5366, 0.5159], ["Pd", "6c", 0.1883, 0.8117, 0.7599]], "relaxed_in": "r²SCAN", "before_relaxation": {"source": "a calculated one from the Materials Project", "space_group": "P6_3mc", "cell": {"a": 10.355, "c": 6.627}, "sites": [["La", "2b", "1/3", "2/3", 0], ["La", "6c", 0.1253, 0.8747, 0.2149], ["La", "6c", 0.4635, 0.5365, 0.5167], ["Pd", "6c", 0.1885, 0.8115, 0.7608]]}}, "notes_on_the_results": {"notes": ["The formation energy is relative to double hcp La and fcc Pd (ferromagnetic in r²SCAN, unlike the real metal; the moments lower it by about 10 meV per atom).", "The relaxed crystal is itself among the listed phases, one from the Materials Project, and the Materials Project or the COD lists a sample in its space group.", "No lower state came from starting with parallel or opposed spins."]}, "run_times": {"relaxation_and_ground_state": ["r²SCAN single point, 2 runs (20 atoms): 51 s (96 k-points, light settings) and 4.2 min (36 k-points, spin-polarised) on 4 vCPUs (AMD EPYC).", "r²SCAN single point, 17 runs (20 atoms): from 35 s (200 k-points) to 5.0 min (96 k-points, spin-polarised, light settings) on 16 vCPUs (AMD EPYC), summing to 22 min.", "r²SCAN relaxation (20 atoms, 96 k-points, 6 steps): 61 s on 16 vCPUs (AMD EPYC).", "r²SCAN single point with band energies (20 atoms, 96 k-points, bands at 68 k-points): 79 s on 16 vCPUs (AMD EPYC).", "Together these used 6.9 vCPU-hours."]}}